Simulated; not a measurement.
{"step": "Ru(CH3C(CH2)CC(CH2)CH3)(EtCp)* → Ru(EtCp)* + CH3C(CH2)CC(CH2)CH3*", "abbreviations": {"EtCp": "ethylcyclopentadienyl, C7H9"}, "face": "Ru(10-11)", "about": "Part of a network of reactions for the thermal atomic layer deposition of Ru on itself. The slab was cut from the crystal at rev-vdW-DF2's lattice (a = 2.711, c = 4.276 Å), and is 6.5 Å thick, with its lowest 50% of atoms held. In rev-vdW-DF2 its surface energy is 10% above that of the lowest face that was tried, (0001). In rev-vdW-DF2's tests of this slab with Cl, CO and an adatom, a finer k-mesh than the energies' moved an energy of adsorption by up to 0.02 eV (1.0%), a wider cell (where the site was the same) by 0.008 eV (0.4%), and more held layers by 0.09 eV (4.8%), where the percentages are of those energies' mean size.", "method": "Plane-wave PAW DFT in our DFT code. rev-vdW-DF2 made the structures and vibrations, from starts that learned potentials proposed, and r²SCAN+rVV10, optB88-vdW and RPBE are single points on those structures. optB88-vdW is close kin to rev-vdW-DF2, so their agreement shows little, and RPBE has no dispersion, so it binds large fragments too weakly. A star marks what is adsorbed. Each fragment is alone in its cell on a clean face, where a film that grows is crowded and rough. Energies are electronic, with no zero-point energy unless they say so. The slab is Ru96, with its lowest 48 atoms held, in a cell of 1.59 nm² by 25 Å, with a dipole correction. Its k-mesh is 2×2 shifted for structures and 2×2 shifted for energies, which are extrapolated from a Gaussian smearing of 0.2 eV. Each energy had a search for lower electronic states. rev-vdW-DF2's also tested for a magnet, and the other methods have spin only where it found one. Wavenumbers are with the slab held still, so by the reduced mass the stretch of a bond to one of its atoms is too low, by up to about half where that atom is much the lighter. Reactants and products are each at their lowest found, and apart, from runs that aren't among those timed here. Atoms count as bonded within 1.22 times the sum of their covalent radii plus 0.1 Å, and hollows of different stacking aren't told apart.", "search": "The learned potential PET-MAD began 32 scans, and refined the lowest, which it also tried at 24 other places. Another learned potential climbed from 32 copies of the lowest tops. DFT tried 4 of the lowest paths, and a lower one may exist. Moves between sites and conformers are taken to be faster than the step. One calculator jumped between all these structures, which is the likely cause of any warning on its trajectory's energy.", "known_errors": ["Against 15 barriers of small molecules on Ru, Rh, Ir and NiAl, derived from measurements (three are those of functionals that match molecular beams, one of them RPBE), the mean absolute error was 0.41 eV (46% of the mean size) in rev-vdW-DF2, 0.50 (55%) in r²SCAN+rVV10, 0.35 (39%) in optB88-vdW and 0.16 (18%) in RPBE. On average rev-vdW-DF2 put the 7 from the gas 0.56 eV (77%) too low, the 5 splittings on the surface 0.29 eV (31%) too low and the 3 recombinations 0.28 eV (22%) too high. In rev-vdW-DF2, 29 differences between them of over 0.2 eV (0.87 on average) were 58% off, and 86% had the right sign. So rev-vdW-DF2 missed our pass mark (0.2 eV and 25%, with differences under 50% off and 85% right in sign). RPBE met it. Trends between faces are barely tested. No measured case had a halogen, a precursor or a large ligand, or was on Mo or a silicide.", "In all 26 whole reactions that were checked against tabulated enthalpies (of metal halides, carbonyls and RuO₄), all four methods put the way from the gaseous precursor to the film too far uphill, by a mean 1.6 to 1.9 eV a molecule (47% to 57% of the mean size). Their spread doesn't show this error, and how it's shared among the steps is unknown.", "A random 162 steps were searched again on PET-MAD alone, about three times as hard and from another seed. In rev-vdW-DF2 its top was over 0.1 eV lower (about 14% of a typical barrier) in 24, and that much higher in 11. Only 10 of the lower ones were converged saddles that lead to the products, and those were at most 0.5 eV lower.", "As a test of the program alone, VASP made r²SCAN+rVV10 single points on the same structures for 1099 steps of smaller fragments without spin. Its barriers differed from our DFT code's by a mean 0.004 eV (0.6% of their mean size), and by at most 0.03."], "outcome": "The top is a saddle that was converged on DFT's forces, with a negative curvature along its mode. DFT relaxations from its two sides gave the structures before and after it. Those could stop at 0.05 eV/Å, so either may be a shelf and no true minimum.", "top_above_the_reactants_eV": {"rev-vdW-DF2": 0.28, "r²SCAN+rVV10": 0.3, "optB88-vdW": 0.21, "RPBE": 0.28, "range": "0.09 eV, 34% of their mean size (0.09 eV without RPBE)"}, "reaction_energy_eV": {"rev-vdW-DF2": -0.75, "r²SCAN+rVV10": -0.77, "optB88-vdW": -0.84, "RPBE": -1.15, "range": "0.40 eV, 46% of their mean size (0.09 eV without RPBE)", "signs": "agree"}, "rates": {"about": "By transition-state theory, at kT/h over the highest in free energy of the top and the two sides, with no tunnelling, diffusion or count of equivalent paths. Where two fragments meet, a constant is per site, and is to be multiplied by both coverages. The adsorbate's atoms vibrate harmonically on a rigid slab, with imaginary modes and those under 50 cm⁻¹ raised to that, which understates the entropy of what is loosely bound.", "°C": [200, 300, 400], "forward": {"rev-vdW-DF2_zero_point_change_to_the_top_eV": 0.0, "rev-vdW-DF2_prefactor_over_the_top_at_300_°C_per_s": "1.2e+13", "log10_rate_constant_per_s": {"rev-vdW-DF2": [10.0, 10.6, 11.0], "r²SCAN+rVV10": [9.8, 10.4, 10.8], "optB88-vdW": [10.8, 11.2, 11.5], "RPBE": [10.0, 10.6, 11.0], "range": [1.0, 0.8, 0.7], "range_without_RPBE": [1.0, 0.8, 0.7]}}, "backward": {"rev-vdW-DF2_zero_point_change_to_the_top_eV": -0.05, "rev-vdW-DF2_prefactor_over_the_top_at_300_°C_per_s": "2.4e+12", "log10_rate_constant_per_s": {"rev-vdW-DF2": [1.8, 3.7, 5.0], "r²SCAN+rVV10": [1.4, 3.3, 4.7], "optB88-vdW": [1.6, 3.5, 4.9], "RPBE": [-2.4, 0.2, 2.0], "range": [4.2, 3.5, 3.0], "range_without_RPBE": [0.4, 0.4, 0.3]}}}, "in_rev-vdW-DF2": {"apart": {"Ru(CH3C(CH2)CC(CH2)CH3)(EtCp)*": "Ru to 4 Ru; C to 2 Ru; C to 1 Ru (×3); C to 3 Ru; H to 1 Ru", "Ru(EtCp)*": "Ru to 4 Ru", "CH3C(CH2)CC(CH2)CH3*": "C to 2 Ru (×3); H to 1 Ru (×2); C to 1 Ru (×2)"}, "along_the_path": {"before": {"eV_against_the_top_on_the_structures_mesh": -0.11, "parting_Ru1–C12_Å": 2.4, "bonded": "Ru to 4 Ru; C to 2 Ru; C to 1 Ru (×3); C to 3 Ru"}, "top": {"eV_against_the_top_on_the_structures_mesh": 0.0, "parting_Ru1–C12_Å": 2.77, "bonded": "Ru to 4 Ru; C to 2 Ru; C to 1 Ru (×3); C to 3 Ru"}, "after": {"eV_against_the_top_on_the_structures_mesh": -0.4, "parting_Ru1–C12_Å": 3.61, "bonded": "Ru to 4 Ru; C to 1 Ru (×3); C to 3 Ru; C to 2 Ru; H to 1 Ru"}}, "at_the_top": {"bonds_to_the_slab_Å": {"Ru1–Ru(s)": [2.54, 2.58, 2.7, 2.72], "C2–Ru(s)": [2.19, 2.45], "C5–Ru(s)": [2.18], "C10–Ru(s)": [2.09, 2.37, 2.38], "C11–Ru(s)": [2.16], "C12–Ru(s)": [2.13]}, "own_bonds_Å": {"C2–H3": 1.15, "C2–C5": 1.47, "C5–C6": 1.52, "C5–C10": 1.46, "C10–C11": 1.47, "C11–C12": 1.49, "C11–C15": 1.52, "C19–C23": 1.52, "Ru1–C26": 2.33, "C23–C26": 1.5, "Ru1–C27": 2.29, "C26–C27": 1.43, "Ru1–C29": 2.27, "C27–C29": 1.44, "Ru1–C31": 2.27, "C29–C31": 1.42, "Ru1–C33": 2.29, "C26–C33": 1.43, "C31–C33": 1.44}, "bader_charge_e": -0.65, "bader_charges_e": {"Ru1": 0.33, "C2": -0.24, "C5": -0.09, "C6": 0.02, "C10": -0.29, "C11": -0.08, "C12": -0.2, "C15": 0.02, "C19": 0.02, "C23": 0.06, "C26": -0.06, "C27": -0.12, "C29": -0.09, "C31": -0.1, "C33": -0.11}, "work_function_eV": {"clean": 5.2, "with_it": 4.04}, "d_band_centre_of_the_bonded_atoms_when_clean_eV": -1.38, "largest_move_of_a_slab_atom_Å": 0.14, "wavenumbers_cm-1": "133i 52 57 66 86 93 108 117 120 141 149 158 179 189 229 237 248 270 274 285 296 326 335 357 365 387 415 441 458 541 544 551 561 590 596 619 746 769 779 802 823 842 854 871 896 933 940 951 966 973 983 987 1006 1014 1025 1032 1044 1044 1052 1147 1163 1189 1207 1211 1226 1284 1295 1313 1324 1332 1334 1345 1354 1364 1368 1384 1393 1406 1416 1431 1441 1444 1457 2480 2688 2756 2860 2889 2901 2916 2917 2934 2945 2946 2970 2985 2991 3005 3012 3126 3134 3145", "structure_Å": "Ru1 0.00 0.00 1.71; C2 0.14 4.94 1.73; H3 0.94 4.17 2.01; H4 0.37 5.90 2.21; C5 -1.24 4.48 1.94; C6 -2.10 5.38 2.81; H7 -1.65 6.38 2.87; H8 -2.19 4.97 3.83; H9 -3.13 5.51 2.42; C10 -1.59 3.13 1.53; C11 -2.80 2.38 1.88; C12 -2.59 0.91 2.03; H13 -1.74 0.73 2.73; H14 -3.47 0.37 2.44; C15 -3.95 2.92 2.72; H16 -4.79 2.22 2.69; H17 -3.64 3.06 3.77; H18 -4.33 3.90 2.36; C19 -1.41 -3.31 3.48; H20 -1.79 -2.92 4.43; H21 -1.63 -4.38 3.45; H22 -1.96 -2.83 2.66; C23 0.09 -3.06 3.33; H24 0.64 -3.56 4.15; H25 0.45 -3.53 2.39; C26 0.49 -1.62 3.32; C27 1.71 -1.08 2.78; H28 2.52 -1.68 2.34; C29 1.78 0.32 3.07; H30 2.60 0.99 2.81; C31 0.61 0.67 3.80; H32 0.35 1.65 4.17; C33 -0.19 -0.52 3.93; H34 -1.15 -0.58 4.43; Ru(s) 1.58 0.51 -0.26; Ru(s) -0.19 -1.60 -0.25; Ru(s) -2.19 0.04 0.13; Ru(s) -0.39 2.17 0.11; Ru(s) -1.31 4.69 -0.23; Ru(s) 1.34 4.27 0.02; Ru(s) -3.06 2.56 -0.26"}}, "notes": ["Whatever has over nine atoms other than H is in a wider cell than the rest. Each energy is taken against its own cell's clean slab."], "run_times": ["a search for a fragment's poses with the learned potential PET-MAD (130 atoms): 1,479 s on 16 vCPUs (AMD EPYC).", "a search for a step's saddles with the learned potential PET-MAD (130 atoms): 1,287 s on 16 vCPUs (AMD EPYC).", "rev-vdW-DF2 search for a saddle and its ends in our DFT code, with the learned potential PET-MAD choosing the steps, 2 runs (130 atoms): 1,130 to 2,601 s each on 16 vCPUs (AMD EPYC).", "rev-vdW-DF2 relaxation of a slab in our DFT code (96 atoms): 107 s on 16 vCPUs (Intel Xeon).", "rev-vdW-DF2 single point on a slab in our DFT code, with a search for lower electronic states, 3 runs (96 to 130 atoms): 45 to 730 s each on 16 vCPUs (AMD EPYC, Intel Xeon).", "r²SCAN+rVV10 single point on a slab in our DFT code, with a search for lower electronic states, 2 runs (96 to 130 atoms): 236 to 422 s each on 16 vCPUs (AMD EPYC, Intel Xeon).", "optB88-vdW single point on a slab in our DFT code, with a search for lower electronic states, 2 runs (96 to 130 atoms): 58 to 90 s each on 16 vCPUs (AMD EPYC).", "RPBE single point on a slab in our DFT code, with a search for lower electronic states, 2 runs (96 to 130 atoms): 39 to 74 s each on 16 vCPUs (AMD EPYC, Intel Xeon).", "searches for saddles and their ends with a learned potential, and not DFT (130 atoms): 36 s on one shared H100.", "rev-vdW-DF2 force constants of an adsorbate by finite differences in our DFT code, 6 runs (130 atoms): 1,145 to 2,783 s each on 16 vCPUs (AMD EPYC, Intel Xeon)."]}